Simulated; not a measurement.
{"formula": "RbLiSO3·2H2O", "space_group": "Cm", "property": "electric field gradients and quadrupole couplings", "method": {"name": "r²SCAN", "program": "dft", "known_error": "In our tests on 74 crystals, 83 quadrupole couplings of various elements lay typically 10% from the measured ones, and within 25% four times in five, though small ones can be far off."}, "notes": ["The gradients are for atoms at rest. Vzz is the tensor's principal value of largest size. A coupling is the size of eQVzz/h, for the isotope's tabulated quadrupole moment Q (Stone, IAEA, INDC(NDS)-0833, 2021). A site's number counts its element's sites in the structure's order.", "Our tests had no ²H. Where water or a CH₃, NH₃ or NH₄ group turns, a measured coupling is an average, and can be far smaller.", "The remaining notes are on the crystal's structure and ground state.", "The gap in r²SCAN is typically 20 to 30% too narrow, by our tests."], "caution": "Some of these results are doubtful; see the notes after them.", "structure": {"cell": {"a": 11.385, "b": 5.557, "c": 4.727, "beta": 107.81}, "sites": [["Rb", "2a", 0, 0, 0], ["Li", "2a", 0.3149, 0, 0.3651], ["H", "2a", 0.5341, 0, 0.8084], ["H", "2a", 0.5382, 0, 0.4738], ["H", "4b", 0.221, 0.1365, 0.7524], ["S", "2a", 0.7417, 0, 0.2684], ["O", "2a", 0.2019, 0, 0.6139], ["O", "2a", 0.4831, 0, 0.5985], ["O", "2a", 0.6003, 0, 0.182], ["O", "4b", 0.2743, 0.2809, 0.1101]], "relaxed_in": "r²SCAN", "starting_structure": "a calculated one from the Alexandria database"}, "values": {"sites": {"Rb": {"Vzz_1e21_V_per_m2": 3.15, "asymmetry": 0.04, "isotope": "87Rb", "quadrupole_coupling_size_MHz": 10.2, "highest_NQR_line_MHz": 5.08}, "Li": {"Vzz_1e21_V_per_m2": 0.056, "asymmetry": 0.35, "Vzz_axis": "towards a neighbouring O", "isotope": "7Li", "quadrupole_coupling_size_MHz": 0.055, "highest_NQR_line_MHz": 0.028}, "H1": {"Vzz_1e21_V_per_m2": 3.15, "asymmetry": 0.11, "isotope": "2H", "quadrupole_coupling_size_MHz": 0.218, "highest_NQR_line_MHz": 0.17}, "H2": {"Vzz_1e21_V_per_m2": 3.27, "asymmetry": 0.13, "isotope": "2H", "quadrupole_coupling_size_MHz": 0.226, "highest_NQR_line_MHz": 0.177}, "H3": {"Vzz_1e21_V_per_m2": 3.4, "asymmetry": 0.11, "isotope": "2H", "quadrupole_coupling_size_MHz": 0.235, "highest_NQR_line_MHz": 0.183}, "S": {"Vzz_1e21_V_per_m2": -19.9, "asymmetry": 0.01, "isotope": "33S", "quadrupole_coupling_size_MHz": 33.4, "highest_NQR_line_MHz": 16.7}, "O1": {"Vzz_1e21_V_per_m2": -12.8, "asymmetry": 0.86, "isotope": "17O", "quadrupole_coupling_size_MHz": 7.9, "highest_NQR_line_MHz": 2.14}, "O2": {"Vzz_1e21_V_per_m2": -12.4, "asymmetry": 0.89, "isotope": "17O", "quadrupole_coupling_size_MHz": 7.67, "highest_NQR_line_MHz": 2.07}, "O3": {"Vzz_1e21_V_per_m2": 12.1, "asymmetry": 0.18, "isotope": "17O", "quadrupole_coupling_size_MHz": 7.47, "highest_NQR_line_MHz": 2.23}, "O4": {"Vzz_1e21_V_per_m2": 12.5, "asymmetry": 0.02, "isotope": "17O", "quadrupole_coupling_size_MHz": 7.71, "highest_NQR_line_MHz": 2.31}}}, "ground_state": {"method": "r²SCAN", "program": "dft", "energy_above_hull_meV_per_atom": 47, "magnetic_order": "none"}, "notes_on_the_results": {"notes": ["Where the asymmetry is near 1, Vzz's sign and axis say little."]}, "run_times": {"this_property": ["r²SCAN single point with electric field gradients (12 atoms, 270 k-points): 16 s on 4 vCPUs (Intel Xeon)."]}}